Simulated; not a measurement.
{"formula": "Cs2CoPt2Se4", "space_group": "Fmmm", "property": "orbital make-up of the electronic states", "method": {"name": "r²SCAN+rVV10, with Löwdin's projections of the states", "program": "our DFT code", "known_error": "In our tests on 61 crystals, our DFT code and VASP agreed within 0.05 eV on a centre and 1 point on a share nine times in ten, but another choice of orbitals often changes a share by 10 to 60% of itself, and typically moves a centre by 0.1 eV, or by 0.3 for an early metal's d and 0.7 for a metal's p."}, "notes": ["Our DFT code projects the states on free atoms' orbitals, made orthogonal by Löwdin's method, and our own script averages over energy, so counts and shares are approximate.", "A shell's centre is the mean energy of the middle 80% of its filled states, over all its element's atoms, and its marks are the means around their 10% and 90% points. Its count includes its share of the bonds, so a formally empty shell has one too.", "Energies are from the valence-band top, and states are counted down to −12 eV, or −17 for Cs 5p and Se 4p. A shell may have gaps between its marks, so its centre is a mean and needn't be a level. Weight in a distant band can pull a mark far out, and the centre too.", "The shares of the highest filled and the lowest empty state are means over any states that are degenerate with them. Those within 0.3 eV can differ, since a flatter band nearby can outweigh that state.", "The rest of the states lies in shells that aren't named, such as most elements' outer s, or in no orbital, as between the atoms. Most metals' empty p shells aren't projected on, so their neighbours' counts and shares take in part of that weight.", "The empty d shell of Cs isn't projected on, so the other atoms' shares take in part of that weight.", "These states are calculated without spin–orbit coupling, which would split Cs 5p, Pt 5d and Se 4p.", "The remaining notes are on the crystal's structure and ground state.", "r²SCAN's large moments can open a gap in a chalcogenide or pnictide of Fe, Co or Ni that is really a metal, as FeSe is, though a real gap may also be over twice as wide.", "r²SCAN+rVV10 can choose the wrong magnetic order, or give one to a crystal that really has none."], "caution": "The crystal's structure or ground state is in some doubt; see the notes after the results.", "structure": {"cell": {"a": 6.671, "b": 10.647, "c": 14.231}, "sites": [["Cs", "8i", 0, 0, 0.3467], ["Co", "4a", 0, 0, 0], ["Pt", "8e", 0.25, 0.25, 0], ["Se", "16m", 0, 0.1651, 0.111]], "relaxed_in": "r²SCAN+rVV10", "starting_structure": "a calculated one, made by putting other elements into a structure from the Materials Project or the Crystallography Open Database and relaxing it with the learned potential PET-OMat"}, "values": {"filled_shells": {"Cs 5p": {"electrons_per_atom": 6.0, "centre_eV": -9.15, "lower_mark_eV": -9.4, "upper_mark_eV": -8.7}, "Co 3d": {"electrons_per_atom": 7.7, "centre_eV": -1.6, "lower_mark_eV": -3.8, "upper_mark_eV": -0.3}, "Pt 5d": {"electrons_per_atom": 8.8, "centre_eV": -2.99, "lower_mark_eV": -5.4, "upper_mark_eV": -1.2}, "Se 4p": {"electrons_per_atom": 4.6, "centre_eV": -3.62, "lower_mark_eV": -5.9, "upper_mark_eV": -1.1}}, "shares_within_0.3_eV_of_the_valence_band_top_percent": {"Co 3d": 62, "Se 4p": 18, "Pt 5d": 15, "the rest": 5}, "shares_within_0.3_eV_of_the_conduction_band_bottom_percent": {"Se 4p": 44, "Co 3d": 36, "Pt 5d": 10, "the rest": 11}, "shares_of_the_highest_filled_state_percent": {"Co 3d": 68, "Se 4p": 13, "Pt 5d": 13, "the rest": 5}, "shares_of_the_lowest_empty_state_percent": {"Se 4p": 45, "Co 3d": 39, "Pt 5d": 6, "the rest": 10}}, "ground_state": {"method": "r²SCAN+rVV10", "program": "our DFT code", "energy_above_hull_meV_per_atom": 34, "magnetic_order": "antiferromagnetic"}, "notes_on_the_results": {"notes": ["The highest energy at which Cs 5p holds most of the states is −8.85 eV, and the next band begins 2.30 eV above that.", "The remaining notes are on the crystal's structure and ground state.", "In its magnetic order, a distortion strains the crystal by up to 2.4% and shifts atoms by up to 0.04 Å, which is averaged out in the structure that is given."]}, "run_times": {"this_property": ["Our DFT code, r²SCAN+rVV10 single point with density of states (18 atoms, 60 k-points, 432-point k-mesh for the density of states, spin-polarised): 5.7 min on 16 vCPUs (Intel Xeon)."]}}